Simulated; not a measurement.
{"formula": "Ca2Ag15In2", "space_group": "R-3m", "property": "relaxed structure and formation energy", "method": {"name": "r²SCAN", "program": "dft", "known_error": "On alloys and other crystals with few anions or none in our tests, it missed measured formation enthalpies by 0.05 eV per atom and volumes by 1.5% on average. Its competing phases and elements may have used any of our builds. Put on one zero, their energies agreed within 0.13 meV per atom in nine of ten, but about one magnetic run in fifty ended in another state."}, "notes": ["A learned potential took the relaxation's first steps, and DFT finished it. No distortion of lower symmetry was looked for, except any that an order of spins or orbitals brings, so the crystal may be unstable against one.", "The hull is built from a list of measured and predicted phases of these elements, in the same method. Most of those were relaxed by a learned potential and then loosely by DFT, which in a few left the potential's cell as it was.", "In our tests the cohesive energies of 22 transition metals missed by 0.4 eV per atom on average, and a compound carries its elements' errors in proportion.", "The states at the Fermi level are averaged over about 0.1 eV.", "A label such as Ag1 counts that element's sites, in the structure's order.", "The formation energy is relative to fcc Ca, fcc Ag and tetragonal In.", "Our list of phases has no other structure of this formula, so none was compared."], "values": {"formation_energy_eV_per_atom": -0.111, "energy_above_hull_meV_per_atom": 34, "cohesive_energy_eV_per_atom": 2.85, "band_gap_eV": 0.0, "states_at_fermi_level_per_eV_per_atom": 0.36, "unenhanced_sommerfeld_coefficient_mJ_per_K2_per_mol_of_atoms": 0.85, "density_g_per_cm3": 8.41, "volume_Å3_per_atom": 20.03, "magnetic_order": "none", "dimensions_of_bonding": 3, "is_polar": false, "nearest_neighbours_Å": {"Ag–Ag": 2.77, "In–In": 2.92, "Ca–Ag": 3.34}, "neighbours": {"Ca": "18 Ag at 3.34 to 3.79 Å and 1 In at 3.47 Å", "Ag1": "8 Ag (4 at 2.80 and 4 at 2.81 Å), 2 In at 2.93 Å and 2 Ca at 3.79 Å [icosahedron]", "Ag2": "8 Ag at 2.80 to 2.99 Å, 2 In at 3.33 Å and 2 Ca at 3.34 Å", "Ag3": "8 Ag at 2.77 to 2.95 Å, 1 In at 3.03 Å and 3 Ca (1 at 3.37, 1 at 3.59 and 1 at 3.71 Å) [distorted icosahedron]", "In": "1 In at 2.92 Å, 12 Ag (3 at 2.93, 3 at 3.03 and 6 at 3.33 Å) and 1 Ca at 3.47 Å"}, "lowest_mixture_of_other_formulas": [{"formula": "Ag", "share_of_atoms": 0.605}, {"formula": "Ca2Ag7", "space_group": "Cmcm", "share_of_atoms": 0.237, "formation_energy_eV_per_atom": -0.218, "structure_is_from": "the Materials Project"}, {"formula": "CaIn2", "space_group": "P6_3/mmc", "share_of_atoms": 0.158, "formation_energy_eV_per_atom": -0.594, "structure_is_from": "the Materials Project"}], "energy_above_that_mixture_meV_per_atom": 34}, "structure": {"cell": {"a": 9.656, "c": 14.138}, "sites": [["Ca", "6c", 0, 0, 0.3486], ["Ag", "9d", 0.5, 0, 0.5], ["Ag", "18f", 0.3098, 0, 0], ["Ag", "18h", 0.1641, 0.8359, 0.4874], ["In", "6c", 0, 0, 0.1032]], "relaxed_in": "r²SCAN", "before_relaxation": {"source": "a calculated one from the Alexandria database", "space_group": "R-3m", "cell": {"a": 9.767, "c": 14.27}, "sites": [["Ca", "6c", 0, 0, 0.3508], ["Ag", "9d", 0.5, 0, 0.5], ["Ag", "18f", 0.3132, 0, 0], ["Ag", "18h", 0.1636, 0.8364, 0.4892], ["In", "6c", 0, 0, 0.1051]]}}, "notes_on_the_results": {"notes": ["No lower state came from starting with parallel spins."]}, "run_times": {"relaxation_and_ground_state": ["The learned potential PET-MAD, first guess at the structure, which DFT may not use (19 atoms): 10 s on 4 vCPUs (AMD EPYC).", "r²SCAN single point, 2 runs (19 atoms): 13 s (108 k-points, light settings) and 36 s (32 k-points, spin-polarised) on 4 vCPUs (Intel Xeon).", "r²SCAN single point, 3 runs (19 atoms): from 13 s (108 k-points, spin-polarised, light settings) to 14 s (256 k-points) on 16 vCPUs (Intel Xeon), summing to 40 s.", "r²SCAN relaxation (19 atoms, 108 k-points, 5 steps): 13 s on 16 vCPUs (Intel Xeon).", "r²SCAN single point with band energies (19 atoms, 112 k-points, bands at 101 k-points): 31 s on 16 vCPUs (Intel Xeon).", "Together these used 26 vCPU-minutes."]}}